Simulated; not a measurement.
{"formula": "PbIn2Br4", "space_group": "C2/m", "property": "band gap", "method": {"name": "HSE06, without phonons or spin–orbit coupling, but for the values that name the coupling", "program": "dft", "known_error": "In our tests on ten halides of Tl or Pb, HSE06 without spin–orbit coupling missed the measured gap by 0.3 eV on average, either way."}, "notes": ["The change that spin–orbit coupling makes to the gap is from HSE06 made self-consistent with it.", "In our tests on five halides of Tl or Pb, HSE06's gap with the coupling was 0.4 to 1.0 eV narrower than the measured one.", "Coordinates of k are in the reciprocal axes of the conventional cell."], "caution": "The crystal's structure or ground state is in some doubt; see the notes after the results.", "structure": {"cell": {"a": 12.45, "b": 4.558, "c": 9.286, "beta": 119.43}, "sites": [["Pb", "2a", 0, 0, 0], ["In", "4i", 0.3493, 0, 0.3626], ["Br", "4i", 0.0977, 0, 0.369], ["Br", "4i", 0.317, 0, 0.911]], "relaxed_in": "r²SCAN+rVV10", "starting_structure": "a calculated one from the Alexandria database"}, "values": {"band_gap_eV": 1.36, "gap_type": "direct", "valence_top_at": "zone-boundary point k = (1, 0, −0.5)", "conduction_bottom_at": "zone-boundary point k = (1, 0, −0.5)", "least_direct_gap_eV": 1.36, "band_gap_with_spin_orbit_eV": 1.17, "least_direct_gap_with_spin_orbit_eV": 1.17}, "ground_state": {"method": "r²SCAN+rVV10", "program": "dft", "energy_above_hull_meV_per_atom": 41, "band_gap_eV": 1.09, "band_gap_with_spin_orbit_eV": 0.89, "magnetic_order": "none"}, "notes_on_the_results": {"notes": ["The remaining notes are on the crystal's structure and ground state.", "The crystal's relaxation moved far from the starting structure."]}, "run_times": {"this_property": ["HSE06 single point with band energies, 2 runs (7 atoms): 8 s (24 k-points, bands at 1 k-point) and 13 s (81 k-points, bands at 3 k-points) on 16 vCPUs (Intel Xeon).", "HSE06+SOC single point with band energies (7 atoms, 24 k-points, bands at 1 k-point): 87 s on 16 vCPUs (Intel Xeon).", "Together these used 29 vCPU-minutes."]}}